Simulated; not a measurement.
{"formula": "BiSbTe3", "space_group": "P2/m", "property": "a dopant's or impurity's charge states, levels and formation energy", "of": {"defect": "Cd on Bi's site"}, "series": ["Guests on Bi's site in BiSbTe3 (P2/m)", "Cd on Bi's site in different crystals"], "results": {"r²SCAN+rVV10": {"method": {"name": "r²SCAN+rVV10 supercell at one k-point, searched from several starting structures in PBEsol, corrected for its size, and set against HSE06's band edges, with the energies of the states that are stable or nearly so from a larger supercell of 100 atoms at four k-points", "program": "VASP 6.6.1 for the supercells and the alignment of the band edges, and our DFT code for the host's permittivities, gap in HSE06 and competing phases, with our own scripts for the search, the relaxations and the size correction", "known_error": "As it's run here, 23 levels of single acceptors were 0.20 eV from measured ones on average, or 48% of their mean depth, and mostly too deep. It gave no value for 1 more, which may be the harder ones. For impurities of all sorts it missed our pass mark in Ge, since it lacked over a fifth of the levels and it often mistook the change from one guest to another: 29 levels were 24% of the gap off on average, and mostly too high. The tests of the method as it's run here weren't blind: the calculation, and our rules for which values count, were refined after results on those cases had been seen, though nothing was fitted to them. With earlier builds and no larger supercell, a blind test missed our pass mark on 15 acceptors, whose depths were 0.20 eV from measured ones on average (75% of the mean depth), and mostly too large. Formation energies were checked only for 8 interstitial 3d metals in Si, and were 0.43 eV (16%) from measured ones on average, and mostly too low.", "formation_energies": "They are VASP's, all lowered by 0.01 eV, which is our DFT code's difference from it on single points at a charge of −1, each with its own elements. That is because VASP's PAW files here are lighter."}, "values": {"host_band_gap_in_HSE06_eV": 0.6, "stable_charges": [0, -1], "transition_levels": [{"charges": "0/-1", "rests_on": "a hydrogen-like model with r²SCAN's band mass", "above_valence_band_eV": 0.0, "below_conduction_band_eV": 0.6, "kind": "shallow acceptor"}], "formation_energy_with_fermi_level_at_valence_band_top_eV": {"0": 0.37, "-1": 0.37}, "formation_energy_with_fermi_level_in_mid_gap_eV": 0.06, "growth_for_these_energies": {"favours_the_defect": "most", "chemical_potentials_from_elements_at_0_K_eV": {"Cd": -1.03, "Bi": -0.67}, "in_equilibrium_with": ["elemental Te", "solid Bi₂Te₃ from the Materials Project", "solid CdTe from the Materials Project"]}}, "bader_charges": {"method": "Bader's partition of r²SCAN+rVV10's density in our DFT code, on VASP's structures and spins, in units of e. They are usually much smaller than formal charges.", "by_the_cell's_charge": {"−1": {"guest": 0.64, "atom_that_it_replaces": 0.77, "nearest_neighbours": [{"element": "Te", "count": 6, "mean_charge": -0.53, "in_the_perfect_crystal": -0.5}]}}}, "second_code": {"method": "Our DFT code repeated the stable states in r²SCAN+rVV10 as single points on VASP's structures and spins, with its own PAW files and its own energies of the elements. It then searched each for a lower electronic state, with the spin free and the atoms held. The structures, the band edges, any change in a larger supercell and any hydrogen-like estimate are taken from the first calculation, so those aren't checked.", "formation_energy_from_the_elements_in_mid_gap": {"VASP_eV": -0.28, "dft_eV": -0.29, "difference_as_percent": -3.9}, "search_by_charge": {"−1": "It found no state more than 0.05 eV lower."}}}, "HSE06": {"method": {"name": "HSE06 supercell at one k-point, with the atoms relaxed from where r²SCAN+rVV10 left them after a search in PBEsol, and corrected for its size, with r²SCAN+rVV10's changes of energy in a larger supercell of 100 atoms at four k-points", "program": "Our DFT code, after the semilocal runs in VASP 6.6.1, with our own scripts for the search, the relaxations and the size correction", "known_error": "As it's run here, 22 levels of single acceptors were 0.12 eV from measured ones on average, or 29% of their mean depth. It gave no value for 2 more, which may be the harder ones. For impurities of all sorts it missed our pass mark in Ge, since it lacked over a fifth of the levels and it often mistook the change from one guest to another: 30 levels were 24% of the gap off on average, and mostly too high. The tests of the method as it's run here weren't blind: the calculation, and our rules for which values count, were refined after results on those cases had been seen, though nothing was fitted to them."}, "values": {"host_band_gap_eV": 0.63, "stable_charges": [0, -1], "transition_levels": [{"charges": "0/-1", "rests_on": "a hydrogen-like model with r²SCAN's band mass", "above_valence_band_eV": 0.0, "below_conduction_band_eV": 0.63, "kind": "shallow acceptor"}]}}, "DD-RSH-CAM": {"method": {"name": "DD-RSH-CAM supercell at one k-point, with the atoms relaxed from where r²SCAN+rVV10 left them after a search in PBEsol, and corrected for its size, with r²SCAN+rVV10's changes of energy in a larger supercell of 100 atoms at four k-points", "program": "Our DFT code, after the semilocal runs in VASP 6.6.1, with our own scripts for the search, the relaxations and the size correction", "known_error": "As it's run here, 20 levels of single acceptors were 0.53 eV from measured ones on average, or 122% of their mean depth, and mostly too deep. We count that as a miss. It gave no value for 4 more, which may be the harder ones. For impurities of all sorts it missed our pass mark in Ge, since it lacked over a fifth of the levels and it often mistook the change from one guest to another: 30 levels were 23% of the gap off on average, and mostly too high. The tests of the method as it's run here weren't blind: the calculation, and our rules for which values count, were refined after results on those cases had been seen, though nothing was fitted to them."}, "values": {"host_band_gap_eV": 0.47, "stable_charges": [0, -1], "transition_levels": [{"charges": "0/-1", "rests_on": "a hydrogen-like model with r²SCAN's band mass", "above_valence_band_eV": 0.0, "below_conduction_band_eV": 0.47, "kind": "shallow acceptor"}]}}}, "agreement": "The functionals r²SCAN+rVV10, HSE06 and DD-RSH-CAM agree that this defect can turn negative (an acceptor level), and that it is stable at a charge of 0 and −1. A level counts here however deep it is, and needn't dope the crystal. The one level that can be compared is (0/−1): r²SCAN+rVV10, HSE06 and DD-RSH-CAM make it shallow by the same hydrogen-like model, and differ by under 1% of the gap. These results aren't independent: the hybrids start from r²SCAN+rVV10's structures and spins, or from each other's, and try no other charge, and r²SCAN+rVV10 takes HSE06's band edges.", "formation_energy_from_the_elements_in_mid_gap": {"about": "The guest comes from its element at 0 K, and any atom that it replaces returns to its own, so no compound limits their chemical potentials. The Fermi level is in the middle of HSE06's gap, and each method has its own lowest charge there. The elements have r²SCAN's structures and magnetic orders in each method, but for weak moments and moves worth under 0.05 eV, and any change that r²SCAN found in a larger supercell is added in each. Unless it's noted otherwise, the r²SCAN and rev-vdW-DF2 values are VASP's, shifted by our DFT code's difference from it on single points in r²SCAN. The HSE06 value comes from the same code and supercells as its levels, with no dispersion forces. The rev-vdW-DF2 value comes from single points in VASP on r²SCAN's structures and spins, at each charge within 0.5 eV of the lowest in r²SCAN. HSE06's and rev-vdW-DF2's formation energies haven't been checked against measurements.", "r²SCAN+rVV10": {"program": "VASP, shifted towards our DFT code", "charge": -1, "energy_eV": -0.29}, "HSE06": {"program": "our DFT code", "charge": -1, "energy_eV": -0.36, "by_charge_with_fermi_level_at_valence_band_top_eV": {"−1": -0.05}}, "rev-vdW-DF2": {"program": "VASP, shifted towards our DFT code", "charge": -1, "energy_eV": -0.11}, "agreement": {"on_the_sign": "they agree", "spread_eV": 0.25, "spread_as_percent_of_the_mean_size": 99}}, "explaining_quantities": {"about": "These are for the first supercell, and the charges that came out stable, except those whose energy is only an estimate. Each functional relaxes from the last one's structure, and stops once it's predicted to gain under 8 meV more (16 in r²SCAN, after its first step), so distances may be a few hundredths of an Å off its own minimum, or still the last one's. One k-point can split bonds that should be equal, by as much as 6% for a soft centre in a narrow gap, and so a splitting of that size doesn't show a real distortion. A guest's move off its site may be false too. Orbitals are Kohn–Sham ones at the supercell's one k-point, which misses the band edges, and count from that functional's own valence-band top with no correction for the cell's charge, so they aren't transition levels. The nearest atoms needn't all be bonded.", "host_band_edges_on_r²SCAN+rVV10's_structure_with_the_mean_potentials_aligned": {"r²SCAN+rVV10": {"valence_band_top_eV": 0.0, "conduction_band_bottom_eV": 0.44}, "HSE06": {"valence_band_top_eV": -0.16, "conduction_band_bottom_eV": 0.44}}, "host_static_permittivity_in_r²SCAN_principal_values": [27.1, 157.0, 159.9], "r²SCAN+rVV10": {"moments_and_shares": "within VASP's atomic spheres", "nearest_atoms_of_the_replaced_atom_Å": {"Te": [3.05, 3.06, 3.09, 3.22, 3.22, 3.24]}, "by_charge": {"-1": {"no_atom_moved_in_this_functional": true, "nearest_atoms_Å": {"Te": [2.93, 2.93, 2.94, 3.18, 3.22, 3.24]}, "guest_off_its_site_Å": 0.09, "largest_move_of_a_host_atom_Å": 0.12, "the_cell's_moment_μB": 0, "highest_filled_orbital": {"eV": -0.24, "percent_on_the_guest": 1}, "lowest_empty_orbital": {"eV": 0.69, "percent_on_the_guest": 1}}}}, "HSE06": {"moments_and_shares": "Hirshfeld's and Voronoi's, in our DFT code", "nearest_atoms_of_the_replaced_atom_Å": {"Te": [3.04, 3.06, 3.08, 3.21, 3.21, 3.23]}, "by_charge": {"-1": {"nearest_atoms_Å": {"Te": [2.94, 2.94, 2.96, 3.19, 3.23, 3.25]}, "guest_off_its_site_Å": 0.1, "largest_move_of_a_host_atom_Å": 0.09, "the_cell's_moment_μB": 0, "highest_filled_orbital": {"eV": -0.23, "percent_on_the_guest": 1}, "lowest_empty_orbital": {"eV": 0.96, "percent_on_the_guest": 1}}}}, "DD-RSH-CAM": {"moments_and_shares": "Hirshfeld's and Voronoi's, in our DFT code", "nearest_atoms_of_the_replaced_atom_Å": {"Te": [3.05, 3.06, 3.09, 3.22, 3.22, 3.24]}, "by_charge": {"-1": {"nearest_atoms_Å": {"Te": [2.96, 2.96, 2.97, 3.2, 3.24, 3.26]}, "guest_off_its_site_Å": 0.09, "largest_move_of_a_host_atom_Å": 0.09, "the_cell's_moment_μB": 0, "highest_filled_orbital": {"eV": -0.25, "percent_on_the_guest": 1}, "lowest_empty_orbital": {"eV": 0.78, "percent_on_the_guest": 1}}}}}, "structure": {"host": {"relaxed_in": "r²SCAN+rVV10", "relaxed_by": "our DFT code", "cell": {"a": 7.526, "b": 4.339, "c": 10.692, "beta": 103.61}, "sites": [["Bi", "2m", 0.3967, 0, 0.1951], ["Sb", "2n", 0.1013, 0.5, 0.8084], ["Te", "1a", 0, 0, 0], ["Te", "1e", 0.5, 0.5, 0], ["Te", "2m", 0.2064, 0, 0.646], ["Te", "2n", 0.2771, 0.5, 0.3604]], "starting_structure": "an ordered model of a disordered alloy, made by putting other elements into a structure from the Materials Project or the Crystallography Open Database and relaxing it with the learned potential PET-OMat"}, "defect_in_r²SCAN+rVV10": {"supercell_vectors_Å": [[-7.526, 8.678, 0.004], [5.016, 4.339, 10.388], [2.51, 8.678, -10.393]], "the_16_nearest_atoms_from_the_guest_by_charge_Å": {"-1": [["Te", -1.26, -2.14, 1.54], ["Te", -1.28, 2.11, 1.58], ["Te", 2.55, -0.04, 1.47], ["Te", 1.21, 2.08, -2.08], ["Te", 1.19, -2.14, -2.09], ["Te", -2.47, -0.03, -2.1], ["Bi", -0.04, 4.3, -0.08], ["Sb", -3.72, 2.15, -0.12], ["Sb", -3.72, -2.18, -0.13], ["Sb", 3.76, 2.12, -0.13], ["Bi", -0.02, -4.33, -0.08], ["Sb", 3.75, -2.18, -0.13], ["Bi", 2.48, -0.03, -4.13], ["Sb", -1.3, 2.13, -4.13], ["Sb", -1.27, -2.21, -4.11], ["Te", -4.92, -0.03, 1.56]]}}}, "notes": {"on all the methods": ["Charges from +1 to −1 were calculated, in a supercell of 50 atoms whose images lie 11.5 Å apart. There, at one mean-value k-point, away from Γ, VASP relaxed 26 defect structures with PBEsol, and then, with r²SCAN+rVV10, the best at each charge that the defect held. A relaxation stops, often at its first step in the second functional, once it is predicted to gain under 4 meV more in the first or 8 meV in the second (16 after its first step), and that gain is counted. One that runs out of steps may have up to 50 meV left. The size correction (after Kumagai and Oba) uses a static permittivity of 27 to 160 by axis. Across a direct gap of only 0.47 eV that permittivity may be too large, and so the correction too small. It may also be unconverged. Of the structures in PBEsol, 4 began from random distortions, at a charge of −1. Where PBEsol left other forms near the best there, the lowest few were relaxed in r²SCAN+rVV10 too. Last, one in PBEsol began from the best structure of a nearby charge. That stage found no clearly lower state that is counted.", "Only the nearest neighbours are listed, so longer bonds may be left out.", "Every value leaves out spin–orbit coupling, which in r²SCAN+rVV10 narrows the host's gap by 0.35 eV (78%).", "The host was relaxed with its symmetry kept. On a coarser k-mesh that both codes took, VASP's gap with the supercell's PAW files differs from our DFT code's in HSE06 by −0.069 eV (−11.4%), and in DD-RSH-CAM by −0.055 eV (−11.9%). The conduction-band bottom is set by our DFT code's gap, so depths below it from VASP's cells would change by as much against VASP's own.", "DD-RSH-CAM's share of exact exchange comes from the electronic permittivity in r²SCAN, and wasn't made self-consistent. Fitted to the screening in the random-phase approximation on r²SCAN's bands, its inverse range is 1.17 Å⁻¹.", "Spin–orbit coupling closes the host's gap in r²SCAN, or nearly does, and may invert its bands, so that gap's change may understate how far the edges move.", "The search can still miss a lower structure. In 91 settled defects of a random sample, twelve further random starting structures at each charge that they held lowered the least energy at some Fermi level by over 0.1 eV in 11, in r²SCAN's first supercell. The median of those falls was 0.4 eV (17% of the gap), and the largest 1.9 eV. Counting unstable charges too, 27 of 424 states fell by over 0.1 eV. This record's values include no such further random structures.", "To scale any error here, 0.1 eV is 17% of this crystal's gap in HSE06. The tests and other runs of ours that the methods' notes cite mostly used earlier builds of the programs."], "on r²SCAN+rVV10": ["Aligned by the mean electrostatic potential, HSE06's valence-band top lies 0.16 eV below r²SCAN+rVV10's, and its conduction-band bottom 0.01 eV above r²SCAN+rVV10's, whose gap is 0.44 eV with the supercell's settings. Unless it is said below, a deep level stays put while those edges move, so its depth changes by that edge's shift.", "With r²SCAN+rVV10, VASP also relaxed the states that are stable or nearly so in a larger supercell, of 100 atoms whose images lie 15.1 Å apart, and corrected them likewise. That changed their energies by +0.01 eV at −1. In that cell they and the perfect crystal were last relaxed with four k-points in place of one, which by itself changed their energies by up to 0.01 eV. The results include those changes, while the structures are the first cell's. Any other charge takes the change of the nearest one that was repeated. Counting from the valence-band top, the first cell alone gave (0/−1) shallow, under 0.01 eV from the valence-band top by a hydrogen-like model.", "The level (0/−1) is shallow: no deeper state of its hole was found by a search that began in PBEsol, and a hydrogen-like model with a calculated band mass of 0.17 free-electron masses binds it by under 0.01 eV.", "At a charge of −1, it has 6 Te at 2.93 to 3.24 Å, where Bi had 6 Te at 3.06 to 3.23 Å.", "These energies put the crystal 2 meV per atom above its competing phases of other formulas, which is within the functional's error, so it is taken as level with them, which narrows the chemical potentials' range or fixes them.", "With the Fermi level at the valence-band top, the formation energy is 1.27 eV at a charge of +1. By these runs that charge is never stable, and in a larger cell the defect may not keep it.", "With the Fermi level less than 0.24 eV below the conduction-band bottom its energy is below zero, so it would form until it had pushed the Fermi level back.", "The chemical potentials rest on energies at 0 K in r²SCAN+rVV10, by our DFT code, of the elements, the host and any competing phases, each relaxed within its symmetry and searched for lower magnetic states in small cells. Those phases were picked from lists of known and predicted crystals by earlier calculations and learned potentials' estimates, so one may have been missed. Unmeasured cells that seem to be only the host with a little of the guest weren't counted."], "on HSE06": ["Our DFT code then relaxed the perfect cell and three of the defect's structures in HSE06, on the same lattice but without dispersion forces. The perfect cell's atoms moved by up to 0.05 Å, which gained 0.05 eV, and the defect's structures were given the same moves beforehand. The valence-band top and the gap of 0.63 eV are HSE06's by our DFT code for the crystal's own cell, whose atoms were relaxed likewise, but on a k-mesh and with its symmetry kept. That widened the gap by 0.03 eV.", "At each structure's end our DFT code searched for a lower electronic state, with the net spin free. The atoms were held in that search, so it can miss a state that is lower only once they have moved. For the states that count it found none more than 0.03 eV lower.", "With r²SCAN+rVV10, VASP also relaxed the states that are stable or nearly so in a larger supercell, of 100 atoms whose images lie 15.1 Å apart, and corrected them likewise. That changed their energies by +0.01 eV at −1. In that cell they and the perfect crystal were last relaxed with four k-points in place of one, which by itself changed their energies by up to 0.01 eV. HSE06 wasn't run in that cell, and its energies at those charges are given the same changes. Any other charge takes the change of the nearest one that was repeated.", "As the Fermi level rises through the gap, the defect's charge goes from 0 to −1. (0/−1) is shallow: no deeper state of its hole was found, and a hydrogen-like model with a calculated band mass of 0.17 free-electron masses binds it by under 0.01 eV. No positive state was found to be stable in the gap (though the crossing (+1/−1) lies only 0.36 eV inside the valence band).", "Counting from the valence-band top, the study from r²SCAN+rVV10's energies, in HSE06's gap of 0.60 eV on r²SCAN's structure, has (0/−1) shallow, under 0.01 eV from the valence-band top by a hydrogen-like model.", "At a charge of −1, it has 6 Te at 2.94 to 3.25 Å, where Bi had 6 Te at 3.06 to 3.22 Å.", "At a charge of +1 it can rearrange, but the best such structure that was found misses being stable by 0.73 eV where it comes nearest: it has 6 Te at 2.90 to 3.34 Å, where Bi had 6 Te at 3.06 to 3.22 Å, and lies 0.5 Å off the site, and one Te atom has moved 0.9 Å towards the defect's site, and two Te have formed a bond of 2.80 Å.", "In HSE06 some of the charge is in a band at a charge of 0, so that state is left out.", "The defect's own relaxation in HSE06 gained 0.05 eV at +1 and 0.01 eV at −1.", "These further numbers aren't settled. A state at a charge of 0 isn't counted, since some of the charge is in a band. If it is counted, then by HSE06's own states, at +1, 0 and −1, (0/−1) lies 0.13 eV inside the valence band. The energy of so spread a hole depends on the cell. At its one k-point, the perfect crystal's highest filled level lies 0.21 eV below the valence-band top, and the hole gains up to 0.08 eV by exchange with itself.", "A shallow level's depth isn't the hybrid's own, since the model takes the mass and permittivity that the study in r²SCAN used."], "on DD-RSH-CAM": ["Our DFT code then relaxed the perfect cell and three of the defect's structures in DD-RSH-CAM, on the same lattice but without dispersion forces. The perfect cell's atoms moved by up to 0.02 Å, which gained 0.00 eV, and the defect's structures were given the same moves beforehand. The valence-band top and the gap of 0.47 eV are DD-RSH-CAM's by our DFT code for the crystal's own cell, whose atoms were relaxed likewise, but on a k-mesh and with its symmetry kept. That widened the gap by 0.01 eV. DD-RSH-CAM's share of exact exchange falls from 100% at short range to 3% at long range, which is the inverse of the crystal's electronic permittivity, and is half way between at 0.4 Å.", "At each structure's end our DFT code searched for a lower electronic state, with the net spin free. The atoms were held in that search, so it can miss a state that is lower only once they have moved. For the states that count it found none more than 0.03 eV lower.", "With r²SCAN+rVV10, VASP also relaxed the states that are stable or nearly so in a larger supercell, of 100 atoms whose images lie 15.1 Å apart, and corrected them likewise. That changed their energies by +0.01 eV at −1. In that cell they and the perfect crystal were last relaxed with four k-points in place of one, which by itself changed their energies by up to 0.01 eV. DD-RSH-CAM wasn't run in that cell, and its energies at those charges are given the same changes. Any other charge takes the change of the nearest one that was repeated.", "As the Fermi level rises through the gap, the defect's charge goes from 0 to −1. (0/−1) is shallow: no deeper state of its hole was found, and a hydrogen-like model with a calculated band mass of 0.17 free-electron masses binds it by under 0.01 eV. No positive state was found to be stable in the gap (though the crossing (+1/−1) lies only 0.49 eV inside the valence band).", "Counting from the valence-band top, the study from r²SCAN+rVV10's energies, in HSE06's gap of 0.6 eV, has (0/−1) shallow, under 0.01 eV from the valence-band top by a hydrogen-like model.", "At a charge of −1, it has 6 Te at 2.96 to 3.26 Å, where Bi had 6 Te at 3.06 to 3.23 Å.", "In DD-RSH-CAM some of the charge is in a band at a charge of 0, so that state is left out.", "The defect's own relaxation in DD-RSH-CAM gained 0.02 eV at +1 and 0.01 eV at −1.", "These further numbers aren't settled. A state at a charge of 0 isn't counted, since some of the charge is in a band. If it is counted, then by DD-RSH-CAM's own states, at +1, 0 and −1, (0/−1) lies 0.16 eV inside the valence band. The energy of so spread a hole depends on the cell. At its one k-point, the perfect crystal's highest filled level lies 0.23 eV below the valence-band top, and the hole gains up to 0.06 eV by exchange with itself.", "A shallow level's depth isn't the hybrid's own, since the model takes the mass and permittivity that the study in r²SCAN used."]}, "run_times": ["HSE06 single point, with a search for lower states, in our DFT code (50 atoms): 13 s on one H100.", "HSE06 relaxation, with a search for lower states, in our DFT code, 4 runs (50 atoms): 161 to 540 s each on 8 vCPUs (AMD EPYC, Intel Xeon).", "HSE06 band edges of the host in our DFT code (10 atoms): 12 s on 16 vCPUs (AMD EPYC).", "HSE06 relaxation of the host's own cell in our DFT code (10 atoms): 47 s on 8 vCPUs (AMD EPYC).", "HSE06 band edges of the host in our DFT code (10 atoms): 24 s on 8 vCPUs (AMD EPYC).", "DD-RSH-CAM single point, with a search for lower states, in our DFT code (50 atoms): 219 s on 8 vCPUs (AMD EPYC).", "DD-RSH-CAM relaxation, with a search for lower states, in our DFT code, 4 runs (50 atoms): 155 to 545 s each on 8 vCPUs (AMD EPYC, Intel Xeon).", "DD-RSH-CAM band edges of the host in our DFT code (10 atoms): 14 s on 16 vCPUs (AMD EPYC).", "DD-RSH-CAM relaxation of the host's own cell in our DFT code (10 atoms): 58 s on 8 vCPUs (AMD EPYC).", "DD-RSH-CAM band edges of the host in our DFT code (10 atoms): 74 s on 8 vCPUs (Intel Xeon).", "HSE06 single point of a reference in our DFT code, 2 runs (2 atoms): 16 to 17 s each on 8 vCPUs (AMD EPYC).", "r²SCAN+rVV10 single point, with a search for lower states, in our DFT code, 2 runs (50 atoms): 57 to 170 s each on 8 vCPUs (AMD EPYC).", "r²SCAN+rVV10 single point of a reference in our DFT code, 2 runs (2 atoms): 4 s each on 8 vCPUs (AMD EPYC)."]}